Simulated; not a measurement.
{"formula": "Fe2CuAl", "space_group": "I4/mmm", "property": "Bader charges", "method": {"name": "r²SCAN, with Bader's analysis of the density", "program": "our DFT code", "known_error": "In our tests on over 100 crystals, our DFT code's and VASP's mean charges of an element differed by 0.01 e in the median, and by about 0.3 e at most, in perchlorates, where our DFT code's match a calculation with all the electrons."}, "notes": ["A Bader charge is not an oxidation state: in a salt it's usually smaller, and in an alloy it also counts how the atoms share the space.", "Our own script averages the atoms' charges, and gives any maximum of the density on a bond between two like atoms of a non-metal or metalloid to those atoms.", "Electrons between the atoms, as in an electride, count as an atom's unless the density has a maximum there.", "The remaining notes are on the crystal's structure and ground state.", "r²SCAN puts the magnetic metals Cr, Fe and Co too low in energy beside many of their compounds, so one that has been made can seem unstable, most of all where that element is among its competing phases.", "r²SCAN can give a metal moments that are too large, or that the real one lacks, and can choose the wrong order."], "structure": {"cell": {"a": 3.533, "c": 7.791}, "sites": [["Fe", "4d", 0, 0.5, 0.25], ["Cu", "2a", 0, 0, 0], ["Al", "2b", 0, 0, 0.5]], "relaxed_in": "r²SCAN", "starting_structure": "a calculated one from the Alexandria database"}, "values": {"mean_charges_e": {"Fe": -0.22, "Cu": -0.98, "Al": 1.43}, "mean_basin_volumes_Å3": {"Fe": 13.1, "Cu": 14.8, "Al": 7.6}}, "ground_state": {"method": "r²SCAN", "program": "our DFT code", "energy_above_hull_meV_per_atom": 49, "magnetic_order": "ferromagnetic"}, "run_times": {"this_property": ["Our DFT code, r²SCAN single point with Bader charges (4 atoms, 4,500 k-points, spin-polarised): 68 s on 4 vCPUs (AMD EPYC)."]}}